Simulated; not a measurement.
{"formula": "BaSnS3", "space_group": "Pnma", "property": "Seebeck coefficient against doping and temperature", "of": {"carriers": "holes"}, "method": {"name": "Boltzmann equation at a constant relaxation time, on r²SCAN's bands with spin–orbit coupling and without rVV10", "program": "The DFT code and BoltzTraP2 26.3.1", "known_error": "In our only tests with gaps over 1 eV in r²SCAN, on three oxides and TiCoSb, whose gaps reach 2.2 eV, it fell short of all 14 measured coefficients, typically by a third. Our checks add no k-points between the lines that a note describes, so a value can occasionally be off by several times what they show, above all where many bands cross near an edge, as in a supercell."}, "notes": ["Each mass is that of one parabolic band with as many holes and the same conductivity or Seebeck coefficient. Those are of the holes alone, and count the undoped crystal's own among them.", "While one sign of carrier conducts, the coefficient depends on how the relaxation time changes with energy, and not on its length. The second set of values has scattering in proportion to the density of states, which in doped crystals missed measurements by more, nearly always falling short, and sometimes had the wrong sign.", "The highest power factor is sought among the dopings of 10¹⁷ to 10²¹ per cm³ that give the coefficient the carriers' own sign, and leave the Fermi level within 0.5 eV of the gap.", "Doping only moves the Fermi level in the static crystal's bands, which is crude at 10²¹ per cm³. Phonon drag and polarons are left out, and whether the crystal can be so doped or so heated isn't calculated.", "The remaining notes are on the crystal's structure and ground state.", "The gap in r²SCAN+rVV10 is typically 20 to 30% too narrow, by our tests."], "caution": "Some of these results are doubtful; see the notes after them.", "structure": {"cell": {"a": 8.533, "b": 3.933, "c": 14.56}, "sites": [["Ba", "4c", 0.0775, 0.25, 0.174], ["Sn", "4c", 0.3322, 0.25, 0.9427], ["S", "4c", 0.21, 0.25, 0.7903], ["S", "4c", 0.3387, 0.25, 0.5025], ["S", "4c", 0.4719, 0.25, 0.1011]], "relaxed_in": "r²SCAN+rVV10", "starting_structure": "a calculated one from the Materials Project"}, "values": {"net_doping_per_cm3": [1e+18, 1e+19, 1e+20, 1e+21], "seebeck_coefficient_microvolt_per_K": {"300 K": [620, 422, 229, 58], "600 K": [692, 494, 297, 111], "900 K": [624, 535, 339, 149]}, "seebeck_coefficient_with_scattering_by_density_of_states_microvolt_per_K": {"300 K": [578, 380, 193, 43], "600 K": [660, 462, 266, 84], "900 K": [466, 500, 306, 115]}, "seebeck_coefficient_by_axis_microvolt_per_K": {"a": {"300 K": [625, 427, 234, 63], "600 K": [696, 498, 300, 112], "900 K": [708, 535, 338, 144]}, "b": {"300 K": [615, 417, 223, 50], "600 K": [685, 487, 290, 107], "900 K": [509, 532, 337, 153]}, "c": {"300 K": [581, 384, 193, 59], "600 K": [690, 493, 300, 160], "900 K": [386, 584, 395, 232]}}, "conductivity_over_relaxation_time_1e18_per_ohm_m_s": {"300 K": [0.024, 0.23, 2.3, 19], "600 K": [0.02, 0.2, 2.0, 17], "900 K": [0.02, 0.18, 1.8, 16]}, "conductivity_over_relaxation_time_by_axis_1e18_per_ohm_m_s": {"a": {"300 K": [0.042, 0.42, 4.2, 37], "600 K": [0.038, 0.38, 3.8, 33], "900 K": [0.035, 0.34, 3.3, 30]}, "b": {"300 K": [0.027, 0.27, 2.6, 20], "600 K": [0.022, 0.22, 2.2, 18], "900 K": [0.023, 0.19, 1.9, 16]}, "c": {"300 K": [0.0016, 0.015, 0.14, 0.8], "600 K": [0.0011, 0.011, 0.11, 0.9], "900 K": [0.0015, 0.011, 0.11, 1.1]}}, "undoped_seebeck_coefficient_microvolt_per_K": {"600 K": -254, "900 K": -191}, "undoped_seebeck_coefficient_with_scattering_by_density_of_states_microvolt_per_K": {"600 K": -644, "900 K": -470}, "undoped_seebeck_coefficient_by_axis_microvolt_per_K": {"a": {"600 K": 581, "900 K": 432}, "b": {"600 K": -622, "900 K": -459}, "c": {"600 K": -878, "900 K": -593}}, "undoped_conductivity_over_relaxation_time_1e18_per_ohm_m_s": {"600 K": 0.00014, "900 K": 0.01}, "undoped_conductivity_over_relaxation_time_by_axis_1e18_per_ohm_m_s": {"a": {"600 K": 0.00014, "900 K": 0.0094}, "b": {"600 K": 0.00026, "900 K": 0.019}, "c": {"600 K": 2.9e-05, "900 K": 0.0019}}, "undoped_carriers_of_each_sign_per_cm3": {"600 K": 2600000000000000.0, "900 K": 2.1e+17}, "fermi_level_below_the_valence_band_top_eV": {"300 K": [-0.12, -0.06, 0.0, 0.12], "600 K": [-0.3, -0.18, -0.06, 0.11], "900 K": [-0.5, -0.32, -0.14, 0.08]}, "conductivity_mass_in_electron_masses": {"300 K": [1.2, 1.2, 1.2, 1.5], "600 K": [1.4, 1.4, 1.4, 1.6], "900 K": [1.6, 1.6, 1.6, 1.8]}, "seebeck_mass_in_electron_masses": {"300 K": [2.7, 2.7, 2.6, 2.0], "600 K": [2.3, 2.3, 2.3, 2.0], "900 K": [2.2, 2.2, 2.1, 2.0]}, "highest_power_factor_over_relaxation_time_1e10_W_per_m_K2_s": {"300 K": 14, "600 K": 25, "900 K": 36}, "doping_at_that_power_factor_per_cm3": {"300 K": 2e+20, "600 K": 4e+20, "900 K": 7e+20}, "seebeck_coefficient_at_that_power_factor_microvolt_per_K": {"300 K": 162, "600 K": 172, "900 K": 173}, "gap_of_these_bands_eV": 1.17}, "ground_state": {"method": "r²SCAN+rVV10", "program": "dft", "energy_above_hull_meV_per_atom": 0, "magnetic_order": "none"}, "notes_on_the_results": {"notes": ["The undoped crystal's own electrons and holes change the coefficient by 10 μV/K or more up to 10¹⁸ per cm³ at 900 K, and the second set's often at heavier doping and lower temperature too. Those values hang on the gap, and on giving electrons and holes the same relaxation time. r²SCAN usually makes a gap too narrow.", "The bands have a gap of 1.17 eV, against a gap of 1.17 eV without spin–orbit coupling.", "The sums count the calculated bands' states within 1.2 eV of the band edges, with BoltzTraP2's limit on the Fermi function's argument (fd._FD_XMAX) set to 60. For the second set, our script finds the mean squared velocity at each energy in bins of 0.005 meV, on up to eight randomly shifted k-meshes.", "BoltzTraP2 interpolated the bands from 729 k-points that symmetry leaves distinct, and misses further points near the edges by about 1 meV. The crystal's lattice planes lie up to 14.6 Å apart, so each k-point near a band edge was put on a line of 16 across the zone, at right angles to those planes. As a check, the sums were repeated with lines of half as many, and with a Fourier series that is smoother from one line to the next, each time with other random shifts. That changes the given tables of Seebeck coefficients and conductivities by 5% or less, with a coefficient's size taken as at least 86 μV/K and at most 500.", "The undoped values hang on the gap, and the coefficient above all on the assumption that electrons and holes have the same relaxation time. At 600 K they hold only for a perfect crystal, since a real one's defects can outnumber so few carriers. At 300 K so few carriers cross the gap that they aren't given.", "The values without an axis are for grains of all orientations side by side. It can conduct under 5% as well along c as it does at best, so the coefficient there is of little use, and a few carriers of the other sign can set it."]}, "run_times": {"this_property": ["r²SCAN single point, 2 runs (20 atoms): 16 s (20 k-points) and 21 s (84 k-points) on 4 vCPUs (AMD EPYC).", "r²SCAN single point with band energies, 2 runs (20 atoms, 20 k-points): 7 s (bands at 25 k-points) and 12 s (bands at 46 k-points) on 16 vCPUs (AMD EPYC).", "r²SCAN single point with band energies (20 atoms, 20 k-points, bands at 7 k-points): 9 s on 4 vCPUs (AMD EPYC).", "r²SCAN+SOC single point with band energies, 6 runs (20 atoms, 20 k-points): from 38 s (bands at 24 k-points) to 5.8 min (bands at 170 k-points) on 16 vCPUs, summing to 12 min.", "BoltzTraP2, band interpolation and Boltzmann transport, 3 runs (20 atoms, 18 bands): from 10 s (386 irreducible k-points) to 21 s (729 irreducible k-points) on 4 vCPUs (AMD EPYC), summing to 46 s.", "Together these used 3.4 vCPU-hours."]}}